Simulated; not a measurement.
{"formula": "MgHf2Nb3N6", "space_group": "C2/m", "property": "plasma frequency and Fermi velocity", "method": {"name": "r²SCAN", "program": "The DFT code and BoltzTraP2 26.3.1", "known_error": "In our tests on 28 metals, its plasma frequencies missed the measured ones by 13% in the median and were mostly too high, most of all in the magnets Fe and FeSn, at 1.7 and 2.6 times the measured."}, "notes": ["BoltzTraP2 interpolated the bands from 429 irreducible k-points. The sums over the Fermi surface are at 300 K, without spin–orbit coupling. The plasma frequency is Drude's, unscreened. All electrons are taken to have one mean free path λ, which isn't calculated. Correlations that make electrons heavier are left out."], "values": {"plasma_frequency_eV": 4.57, "rms_fermi_velocity_1e5_m_per_s": 5.14, "resistivity_times_mean_free_path_1e-16_ohm_m2": 13.6, "lowest_plasma_frequency_eV": 2.78, "highest_plasma_frequency_eV": 5.58, "resistivity_times_mean_free_path_along_best_axis_1e-16_ohm_m2": 9.65, "resistivity_times_mean_free_path_along_worst_axis_1e-16_ohm_m2": 31.9}, "structure": {"cell": {"a": 13.786, "b": 3.122, "c": 6.307, "beta": 105.01}, "sites": [["Mg", "2a", 0, 0, 0], ["Hf", "4i", 0.339, 0, 0.6761], ["Nb", "2c", 0, 0, 0.5], ["Nb", "4i", 0.3421, 0, 0.1814], ["N", "4i", 0.1659, 0, 0.0792], ["N", "4i", 0.1701, 0, 0.5759], ["N", "4i", 0.4986, 0, 0.7605]], "relaxed_in": "r²SCAN", "starting_structure": "a calculated one from the Alexandria database"}, "ground_state": {"method": "r²SCAN", "program": "dft", "energy_above_hull_meV_per_atom": 93, "magnetic_order": "none"}, "notes_on_the_results": {"notes": ["The plasma frequency is 5.58 eV along b, 4.88 at 28° from [101] and 2.78 at 14° from [10−1], with a root mean square of 4.57. On their own k-mesh, these sums have 0.33 states per eV and atom at the Fermi level.", "The resistivity times λ is 9.65 × 10⁻¹⁶ Ω m² along b, 11.7 at 25° from [101] and 31.9 at 17° from [10−1], with a harmonic mean of 13.6."]}, "run_times": {"this_property": ["r²SCAN single point with band energies, 3 runs (12 atoms, 405 k-points): from 10 s (bands at 429 k-points) to 16 s (bands at 320 k-points) on 16 vCPUs, summing to 40 s.", "BoltzTraP2, band interpolation and Boltzmann transport, 2 runs (12 atoms, 5 bands): 5 s (168 irreducible k-points) and 7 s (429 irreducible k-points) on 4 vCPUs (AMD EPYC).", "Together these used 11 vCPU-minutes."]}}